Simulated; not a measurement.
{"material": "amorphous Sn₅₉Zn₄₁ oxide", "family": "amorphous oxide semiconductors", "design": {"base": "Sn", "second": "Zn", "second_percent": 41, "third": null, "third_percent": 0, "fourth": null, "fourth_percent": 0}, "nominal_atomic_percent": {"O": 61.39, "Sn": 22.78, "Zn": 15.83}, "method": "One cell of this glass, which learned potentials quenched from the melt and DFT then relaxed. One cell's values scatter about the glass's. Springs kept the hot anions from pairing. So fast a quench leaves more disorder than a real glass has, and the composition may really crystallise or unmix. VASP then calculated the cells in r²SCAN+rVV10 at one k-point, without spin. A cell counts as relaxed if no force is over 0.15 eV/Å. A learned potential proposes how the ions follow a strain or a field, and directions in which it slides are pinned. That can leave one cell's modulus a fifth too high. The moduli are Voigt's averages, an upper bound. Neighbours are counted within 1.32 times the cation's usual distance to its three nearest anions, and their means are over the cations. The mean bond length averages each kind of bond's median. The formation energy is from the elements' crystals and molecules, whose runs had their own cutoff and k-meshes, with no correction. The electrons' responses are plain r²SCAN's. ε∞ is from our DFT code, by perturbation theory on a 3×3×3 mesh, with the cells as VASP had relaxed them. The ions' part of κ is VASP's, with Born charges from a finite field at one k-point. The spectrum is VASP's, of independent electrons on a 3×3×3 mesh, with the empty bands raised by HSE06's shift. Tauc's line is fitted where α is 30,000 to 200,000 per cm, and no gap is given where it ends well below the cells' lowest transitions. The index is at 633 nm, from our DFT code's ε∞, with that spectrum's dispersion.", "check_against_measurements": {"summary": "Against measurements on dense films and bulk glasses of oxides and oxynitrides, this method's mean error, and its root-mean-square error in a change, were: density 1% low and 5% (45 cases); Young's modulus 18% low and 21% (29 cases); index 1% high and 3% (34 cases); dielectric constant κ 3% low and 37% (76 cases); Tauc gap 13% low and 23% (31 cases, and 1 with no value). Over amorphous materials of all sorts, they were 1% high and 2% for 50 bond lengths, and 1% high and 13% for 53 coordination numbers. No formation energy or thermal conductivity was compared. Those cases had ε∞ from VASP's finite field at one k-point, so the index and κ with our DFT code's ε∞ haven't been compared with measurements.", "properties": {"density": {"bar": "met", "least_change_taken_as_resolved": "12%"}, "Young's modulus": {"bar": "missed, with an error in a change of 21% (23% among films), against a bar of 11% and 64% for predicting no change", "least_change_taken_as_resolved": "26%"}, "refractive index": {"bar": "missed, with an error in a change of 4.1% among films, against a bar of 3.5% and 19% for predicting no change", "least_change_taken_as_resolved": "7%"}, "dielectric constant κ": {"bar": "missed, with an error in a change of 37% (45% among films), against a bar of 15% and 90% for predicting no change", "least_change_taken_as_resolved": "57%"}, "mean bond length": {"bar": "missed, with an error in a change of 2.7% among films, against a bar of 2% and 22% for predicting no change", "least_change_taken_as_resolved": "4%"}, "mean coordination number": {"bar": "missed, with an error in a change of 13% (15% among films), against a bar of 10% and 69% for predicting no change", "least_change_taken_as_resolved": "17%"}}}, "atoms_in_the_cell": {"O": 62, "Sn": 23, "Zn": 16}, "density_g_per_cm3": 6.358, "youngs_modulus_gpa": 131.036, "mean_coordination": 5.359, "mean_bond_length_angstrom": 2.052, "formation_energy_ev_per_atom": -1.717, "static_dielectric_constant": 15.202, "refractive_index": 2.114, "bulk_modulus_gpa": 126.686, "shear_modulus_gpa": 49.35, "electronic_dielectric_constant": 4.256, "hse06_gap_between_levels_at_gamma_ev": 2.54, "failures": [], "structure_from_the_learned_potential": {"cubic_cell_side_angstrom": 10.778, "positions_angstrom": {"O": [[2.709, 2.116, 5.172], [10.674, 9.098, 5.506], [6.673, 0.263, 9.542], [4.584, 3.082, 2.763], [2.408, 5.131, 6.724], [0.032, 9.419, 8.351], [9.078, 5.95, 1.272], [7.671, 8.699, 8.306], [4.955, 3.322, 5.65], [3.253, 4.066, 8.829], [4.1, 5.563, 4.194], [10.331, 9.752, 2.085], [6.84, 1.693, 6.327], [5.224, 0.544, 4.144], [3.329, 0.387, 1.352], [2.411, 7.617, 5.002], [5.623, 10.238, 6.764], [1.447, 2.033, 8.122], [10.409, 3.587, 9.76], [8.059, 8.406, 2.643], [7.543, 3.174, 3.613], [3.113, 10.292, 6.123], [2.694, 4.529, 1.675], [8.454, 5.295, 9.125], [9.102, 1.371, 8.222], [2.062, 8.793, 0.339], [0.619, 7.02, 2.308], [1.373, 4.162, 4.256], [8.845, 1.572, 0.681], [2.515, 7.805, 8.085], [4.966, 8.57, 9.312], [0.866, 0.217, 3.981], [2.576, 9.351, 2.973], [10.537, 6.799, 7.101], [9.488, 5.318, 4.081], [4.649, 1.87, 7.768], [5.524, 9.306, 1.077], [0.522, 0.538, 10.747], [4.75, 7.488, 6.73], [10.009, 1.902, 5.227], [10.208, 3.686, 2.058], [5.813, 5.498, 8.226], [10.429, 4.137, 7.146], [6.532, 0.88, 1.624], [8.119, 7.153, 6.187], [8.449, 9.429, 0.298], [4.853, 5.059, 0.216], [1.283, 5.799, 9.595], [6.538, 5.742, 2.715], [4.233, 7.064, 1.992], [6.827, 7.103, 0.147], [7.954, 4.096, 6.595], [8.121, 0.211, 3.749], [6.955, 3.084, 9.063], [7.243, 3.854, 0.77], [4.645, 2.194, 10.647], [2.012, 2.712, 10.635], [10.216, 7.565, 10.381], [1.343, 1.879, 2.228], [5.558, 8.62, 3.86], [3.192, 10.579, 9.064], [8.342, 10.056, 6.211]], "Sn": [[10.748, 2.391, 0.611], [4.033, 9.238, 7.653], [6.647, 5.231, 10.098], [7.351, 0.301, 7.645], [9.284, 5.524, 6.022], [8.296, 4.56, 2.472], [8.867, 3.403, 8.34], [1.763, 9.466, 4.866], [1.097, 8.04, 9.477], [1.289, 4.089, 8.295], [8.379, 10.693, 1.823], [9.431, 8.545, 7.066], [6.239, 7.678, 2.13], [4.563, 1.221, 5.897], [9.675, 7.868, 1.536], [1.394, 10.477, 1.65], [3.21, 4.102, 5.141], [3.248, 1.854, 9.125], [3.251, 2.454, 1.42], [6.725, 1.979, 10.761], [6.771, 8.993, 10.111], [0.882, 2.214, 4.244], [4.62, 5.093, 2.273]], "Zn": [[4.367, 7.393, 4.798], [9.989, 5.603, 10.31], [6.583, 7.158, 7.351], [8.215, 2.55, 5.259], [9.718, 10.725, 4.819], [6.163, 1.981, 3.212], [3.94, 5.904, 7.866], [0.142, 0.589, 8.74], [3.874, 9.648, 10.69], [0.471, 5.209, 2.887], [1.552, 6.891, 6.487], [4.525, 10.139, 2.716], [2.412, 7.552, 2.086], [2.911, 4.987, 10.561], [5.951, 3.523, 7.312], [6.763, 9.908, 4.761]]}}, "structure_relaxed_by_dft": {"cubic_cell_side_angstrom": 10.759, "positions_angstrom": {"O": [[2.699, 2.104, 5.171], [10.646, 9.044, 5.492], [6.665, 0.251, 9.531], [4.564, 3.078, 2.767], [2.402, 5.12, 6.706], [0.044, 9.4, 8.323], [9.059, 5.944, 1.256], [7.675, 8.637, 8.301], [4.945, 3.319, 5.636], [3.245, 4.056, 8.821], [4.089, 5.557, 4.183], [10.322, 9.741, 2.085], [6.817, 1.7, 6.311], [5.199, 0.546, 4.142], [3.328, 0.391, 1.33], [2.402, 7.601, 4.974], [5.619, 10.218, 6.756], [1.452, 2.026, 8.085], [10.388, 3.579, 9.732], [8.057, 8.393, 2.651], [7.532, 3.171, 3.601], [3.102, 10.267, 6.118], [2.67, 4.536, 1.68], [8.435, 5.291, 9.102], [9.086, 1.371, 8.21], [2.061, 8.78, 0.335], [0.618, 7.013, 2.31], [1.369, 4.151, 4.245], [8.828, 1.56, 0.689], [2.527, 7.772, 8.066], [4.964, 8.539, 9.295], [0.833, 0.217, 4.01], [2.569, 9.355, 2.969], [10.512, 6.773, 7.111], [9.476, 5.321, 4.061], [4.647, 1.866, 7.762], [5.532, 9.293, 1.076], [0.518, 0.528, 10.71], [4.752, 7.478, 6.71], [9.992, 1.915, 5.245], [10.192, 3.672, 2.046], [5.791, 5.484, 8.219], [10.414, 4.127, 7.119], [6.512, 0.87, 1.631], [8.104, 7.137, 6.15], [8.443, 9.411, 0.3], [4.835, 5.048, 0.219], [1.284, 5.798, 9.577], [6.529, 5.729, 2.707], [4.232, 7.06, 1.984], [6.813, 7.085, 0.155], [7.927, 4.098, 6.581], [8.105, 0.22, 3.759], [6.945, 3.065, 9.048], [7.23, 3.844, 0.772], [4.637, 2.196, 10.634], [1.993, 2.703, 10.618], [10.2, 7.565, 10.358], [1.334, 1.858, 2.231], [5.553, 8.611, 3.858], [3.19, 10.556, 9.045], [8.334, 10.051, 6.222]], "Sn": [[10.722, 2.379, 0.597], [4.034, 9.217, 7.639], [6.633, 5.222, 10.086], [7.331, 0.323, 7.635], [9.268, 5.512, 6.002], [8.292, 4.557, 2.468], [8.849, 3.4, 8.317], [1.751, 9.45, 4.863], [1.102, 8.027, 9.453], [1.287, 4.084, 8.275], [8.362, 10.666, 1.835], [9.408, 8.52, 7.056], [6.236, 7.669, 2.139], [4.547, 1.224, 5.892], [9.661, 7.856, 1.529], [1.399, 10.453, 1.622], [3.204, 4.096, 5.13], [3.24, 1.85, 9.111], [3.236, 2.455, 1.416], [6.712, 1.97, 10.751], [6.77, 8.964, 10.091], [0.879, 2.207, 4.247], [4.609, 5.09, 2.272]], "Zn": [[4.364, 7.384, 4.787], [9.973, 5.601, 10.278], [6.581, 7.13, 7.342], [8.196, 2.54, 5.244], [9.699, 10.706, 4.834], [6.154, 1.975, 3.22], [3.919, 5.928, 7.858], [0.145, 0.586, 8.698], [3.883, 9.62, 10.674], [0.505, 5.189, 2.849], [1.536, 6.871, 6.455], [4.518, 10.133, 2.707], [2.414, 7.543, 2.097], [2.901, 5.014, 10.542], [5.935, 3.548, 7.293], [6.74, 9.895, 4.775]]}}, "run_times": ["r²SCAN response to a field in our DFT code, 4 runs (101 atoms): 26 to 30 s each on one H100."]}